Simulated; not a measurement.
{"material": "amorphous Tm₀.₇La₀.₃O₁.₅ on GaN", "family": "amorphous insulators on GaN and silicon carbide", "design": {"channel": "GaN", "host": "Tm", "guest": "La", "share": 0.3, "nitrogen": 0}, "what": "one periodic stack of amorphous Tm₀.₇La₀.₃O₁.₅ and GaN(0001), with two interfaces", "formula": "Ga120La12Tm28H18N120O69", "method": "Quenched from the melt with the learned potential PET-MAD, and partly relaxed in r²SCAN (our DFT code) with the channel's inner planes held. The barriers use this stack's line-up, HSE06 edges for the channel, and dielectric-dependent PBE0 edges for the vibrating glass. The channel is two mirrored halves, whose backs are capped with hydrogen and face each other across a gap.", "check_against_measurements": {"summary": "Barriers for holes were compared with 18 photoemission values from three groups, mostly of simple oxides on GaN. A change of insulator within one group's values was 0.63 eV off, against 1.03 eV for predicting no change, but among the metal oxides alone it was hardly better than predicting no change. Barriers for electrons failed the same check (1.6 eV off, no better than no change), and oxynitrides, the interface's own dipole and the other properties are unchecked.", "properties": {"barrier for holes": {"bar": "missed, with an error in a change of 0.63 eV, where 0.5 was allowed and predicting no change gives 1.03", "least_change_taken_as_resolved": "0.65 eV"}}, "failed": {"barrier for electrons": "an error in a change of 1.63 eV, against a bar of 0.50 and 1.60 for predicting no change"}}, "known_limit": "Against 12 measured cases on GaN and SiC, ten of this method's conduction edges were within about 0.8 eV, as often high as low. MgO's was about 3 eV too low, and that of an oxide of Al and Ti 1.5 eV too high. So a change in the barrier for electrons between insulators was no better than predicting none. Where our DFT code holds a lanthanide's 4f shell in the core, it uses pslibrary's PAW files with an added f projector. That projector was set by agreement with VASP, so a repeat in VASP isn't wholly independent.", "caveats": ["The learned potential treated Tm as Lu. DFT has Tm with its 4f shell in the core, so the edges leave out any 4f levels.", "By our own rule, a cell is partly crystallised if its cations' strongest Bragg peak is over half a perfect crystal's. Glassy ones have 0.15 to 0.4 of it, and some lie between.", "The hybrid's gaps of these glasses can miss those of real films by about 2 eV either way. Silica's is 9.9 eV against a measured 8.9 (Afanas'ev and Stesmans, 2000), and MgO's barriers on GaN are 2.3 eV for holes and 0.1 for electrons, against a measured 1.2 and 2.8 (Supardan and colleagues, 2019)."], "quench_ps": 13.8, "partly_crystallised": false, "strongest_bragg_peak_of_the_cations": 0.381, "barriers_ev": {"electrons": 1.493, "holes": 0.803}, "r2scan_gap_at_one_k_point_ev": 2.425, "largest_force_left_ev_angstrom": 0.052, "structure_from_learned_potential": {"lattice_angstrom": [[9.567, 5.524, 0.0], [-9.567, 5.524, 0.0], [0.0, 0.0, 45.439]], "sites_fractional": [["Ga", 0.0011, 0.5005, 0.618], ["Ga", 0.167, 0.8366, 0.6191], ["Ga", 0.9932, 0.995, 0.6185], ["Ga", 0.1624, 0.3286, 0.6062], ["Ga", 0.3295, 0.663, 0.6188], ["Ga", 0.3336, 0.1649, 0.6175], ["Ga", 0.4999, 0.4943, 0.6166], ["Ga", 0.6613, 0.8262, 0.6185], ["Ga", 0.4951, 0.9888, 0.6163], ["Ga", 0.6652, 0.3298, 0.618], ["Ga", 0.8365, 0.6631, 0.6189], ["Ga", 0.8342, 0.1653, 0.6161], ["N", 0.1662, 0.6683, 0.6042], ["N", 0.3321, 0.9986, 0.603], ["N", 0.1634, 0.1608, 0.6032], ["N", 0.3323, 0.4966, 0.6027], ["N", 0.4964, 0.8238, 0.6029], ["N", 0.4996, 0.3291, 0.603], ["N", 0.6675, 0.6625, 0.6043], ["N", 0.8284, 0.9951, 0.6035], ["N", 0.664, 0.1613, 0.6038], ["N", 0.832, 0.4954, 0.6036], ["N", 0.9984, 0.8323, 0.6039], ["N", 0.9982, 0.3343, 0.6016], ["Ga", 0.1669, 0.6676, 0.561], ["Ga", 0.3328, 0.9991, 0.5604], ["Ga", 0.1664, 0.1626, 0.5592], ["Ga", 0.3362, 0.5029, 0.5591], ["Ga", 0.5, 0.8322, 0.5603], ["Ga", 0.5004, 0.3326, 0.5602], ["Ga", 0.668, 0.667, 0.5609], ["Ga", 0.8324, 0.9987, 0.5605], ["Ga", 0.6657, 0.166, 0.5605], ["Ga", 0.8328, 0.4997, 0.5607], ["Ga", 0.9998, 0.8326, 0.5609], ["Ga", 0.997, 0.3339, 0.5585], ["N", 0.0, 0.5, 0.5462], ["N", 0.1667, 0.8333, 0.5462], ["N", 0.0, 0.0, 0.5462], ["N", 0.1667, 0.3333, 0.5462], ["N", 0.3333, 0.6667, 0.5462], ["N", 0.3333, 0.1667, 0.5462], ["N", 0.5, 0.5, 0.5462], ["N", 0.6667, 0.8333, 0.5462], ["N", 0.5, 0.0, 0.5462], ["N", 0.6667, 0.3333, 0.5462], ["N", 0.8333, 0.6667, 0.5462], ["N", 0.8333, 0.1667, 0.5462], ["Ga", 0.0, 0.5, 0.5032], ["Ga", 0.1667, 0.8333, 0.5032], ["Ga", 0.0, 0.0, 0.5032], ["Ga", 0.1667, 0.3333, 0.5032], ["Ga", 0.3333, 0.6667, 0.5032], ["Ga", 0.3333, 0.1667, 0.5032], ["Ga", 0.5, 0.5, 0.5032], ["Ga", 0.6667, 0.8333, 0.5032], ["Ga", 0.5, 0.0, 0.5032], ["Ga", 0.6667, 0.3333, 0.5032], ["Ga", 0.8333, 0.6667, 0.5032], ["Ga", 0.8333, 0.1667, 0.5032], ["N", 0.1667, 0.6667, 0.4891], ["N", 0.3333, 1.0, 0.4891], ["N", 0.1667, 0.1667, 0.4891], ["N", 0.3333, 0.5, 0.4891], ["N", 0.5, 0.8333, 0.4891], ["N", 0.5, 0.3333, 0.4891], ["N", 0.6667, 0.6667, 0.4891], ["N", 0.8333, 1.0, 0.4891], ["N", 0.6667, 0.1667, 0.4891], ["N", 0.8333, 0.5, 0.4891], ["N", 0.0, 0.8333, 0.4891], ["N", 1.0, 0.3333, 0.4891], ["Ga", 0.1667, 0.6667, 0.446], ["Ga", 0.3333, 1.0, 0.446], ["Ga", 0.1667, 0.1667, 0.446], ["Ga", 0.3333, 0.5, 0.446], ["Ga", 0.5, 0.8333, 0.446], ["Ga", 0.5, 0.3333, 0.446], ["Ga", 0.6667, 0.6667, 0.446], ["Ga", 0.8333, 1.0, 0.446], ["Ga", 0.6667, 0.1667, 0.446], ["Ga", 0.8333, 0.5, 0.446], ["Ga", 0.0, 0.8333, 0.446], ["Ga", 1.0, 0.3333, 0.446], ["N", 0.0, 0.5, 0.4319], ["N", 0.1667, 0.8333, 0.4319], ["N", 0.0, 0.0, 0.4319], ["N", 0.1667, 0.3333, 0.4319], ["N", 0.3333, 0.6667, 0.4319], ["N", 0.3333, 0.1667, 0.4319], ["N", 0.5, 0.5, 0.4319], ["N", 0.6667, 0.8333, 0.4319], ["N", 0.5, 0.0, 0.4319], ["N", 0.6667, 0.3333, 0.4319], ["N", 0.8333, 0.6667, 0.4319], ["N", 0.8333, 0.1667, 0.4319], ["Ga", 0.0, 0.5, 0.3888], ["Ga", 0.1667, 0.8333, 0.3888], ["Ga", 0.0, 0.0, 0.3888], ["Ga", 0.1667, 0.3333, 0.3888], ["Ga", 0.3333, 0.6667, 0.3888], ["Ga", 0.3333, 0.1667, 0.3888], ["Ga", 0.5, 0.5, 0.3888], ["Ga", 0.6667, 0.8333, 0.3888], ["Ga", 0.5, 0.0, 0.3888], ["Ga", 0.6667, 0.3333, 0.3888], ["Ga", 0.8333, 0.6667, 0.3888], ["Ga", 0.8333, 0.1667, 0.3888], ["N", 0.1667, 0.6667, 0.3748], ["N", 0.3333, 1.0, 0.3748], ["N", 0.1667, 0.1667, 0.3748], ["N", 0.3333, 0.5, 0.3748], ["N", 0.5, 0.8333, 0.3748], ["N", 0.5, 0.3333, 0.3748], ["N", 0.6667, 0.6667, 0.3748], ["N", 0.8333, 1.0, 0.3748], ["N", 0.6667, 0.1667, 0.3748], ["N", 0.8333, 0.5, 0.3748], ["N", 0.0, 0.8333, 0.3748], ["N", 1.0, 0.3333, 0.3748], ["H", 0.3333, 1.0, 0.3523], ["H", 0.1667, 0.1667, 0.3523], ["H", 0.3333, 0.5, 0.3523], ["H", 0.5, 0.8333, 0.3523], ["H", 0.6667, 0.6667, 0.3523], ["H", 0.6667, 0.1667, 0.3523], ["H", 0.8333, 0.5, 0.3523], ["H", 0.0, 0.8333, 0.3523], ["H", 1.0, 0.3333, 0.3523], ["Ga", 0.0064, 0.5011, 0.9981], ["Ga", 0.1725, 0.8459, 0.9982], ["Ga", 0.9974, 0.0055, 0.999], ["Ga", 0.1679, 0.3325, 0.9982], ["Ga", 0.3327, 0.6679, 0.0089], ["Ga", 0.3311, 0.1701, 0.0023], ["Ga", 0.5045, 0.4996, 0.0036], ["Ga", 0.6677, 0.8286, 0.0007], ["Ga", 0.5022, 0.9945, 0.0014], ["Ga", 0.66, 0.325, 0.9972], ["Ga", 0.8411, 0.6686, 0.9997], ["Ga", 0.8297, 0.1642, 0.998], ["N", 0.1673, 0.6741, 0.014], ["N", 0.3384, 0.0039, 0.0142], ["N", 0.1645, 0.1694, 0.0148], ["N", 0.3322, 0.4991, 0.0144], ["N", 0.5024, 0.8302, 0.016], ["N", 0.5016, 0.3312, 0.0154], ["N", 0.6735, 0.6663, 0.0151], ["N", 0.8297, 0.9996, 0.014], ["N", 0.6665, 0.1646, 0.0138], ["N", 0.8336, 0.4942, 0.0115], ["N", 0.0041, 0.8399, 0.0134], ["N", 0.0006, 0.3321, 0.0123], ["Ga", 0.1641, 0.6678, 0.0578], ["Ga", 0.3337, 0.0002, 0.0572], ["Ga", 0.1657, 0.1667, 0.0574], ["Ga", 0.3325, 0.4974, 0.0583], ["Ga", 0.5025, 0.8351, 0.0589], ["Ga", 0.501, 0.3321, 0.0578], ["Ga", 0.6687, 0.6675, 0.0576], ["Ga", 0.8336, 0.0008, 0.0568], ["Ga", 0.6676, 0.1674, 0.0567], ["Ga", 0.8326, 0.4985, 0.0559], ["Ga", 0.0006, 0.8348, 0.0566], ["Ga", 0.9997, 0.3326, 0.0561], ["N", 0.0, 0.5, 0.0712], ["N", 0.1667, 0.8333, 0.0712], ["N", 0.0, 0.0, 0.0712], ["N", 0.1667, 0.3333, 0.0712], ["N", 0.3333, 0.6667, 0.0712], ["N", 0.3333, 0.1667, 0.0712], ["N", 0.5, 0.5, 0.0712], ["N", 0.6667, 0.8333, 0.0712], ["N", 0.5, 0.0, 0.0712], ["N", 0.6667, 0.3333, 0.0712], ["N", 0.8333, 0.6667, 0.0712], ["N", 0.8333, 0.1667, 0.0712], ["Ga", 0.0, 0.5, 0.1143], ["Ga", 0.1667, 0.8333, 0.1143], ["Ga", 0.0, 0.0, 0.1143], ["Ga", 0.1667, 0.3333, 0.1143], ["Ga", 0.3333, 0.6667, 0.1143], ["Ga", 0.3333, 0.1667, 0.1143], ["Ga", 0.5, 0.5, 0.1143], ["Ga", 0.6667, 0.8333, 0.1143], ["Ga", 0.5, 0.0, 0.1143], ["Ga", 0.6667, 0.3333, 0.1143], ["Ga", 0.8333, 0.6667, 0.1143], ["Ga", 0.8333, 0.1667, 0.1143], ["N", 0.1667, 0.6667, 0.1284], ["N", 0.3333, 1.0, 0.1284], ["N", 0.1667, 0.1667, 0.1284], ["N", 0.3333, 0.5, 0.1284], ["N", 0.5, 0.8333, 0.1284], ["N", 0.5, 0.3333, 0.1284], ["N", 0.6667, 0.6667, 0.1284], ["N", 0.8333, 1.0, 0.1284], ["N", 0.6667, 0.1667, 0.1284], ["N", 0.8333, 0.5, 0.1284], ["N", 0.0, 0.8333, 0.1284], ["N", 1.0, 0.3333, 0.1284], ["Ga", 0.1667, 0.6667, 0.1715], ["Ga", 0.3333, 1.0, 0.1715], ["Ga", 0.1667, 0.1667, 0.1715], ["Ga", 0.3333, 0.5, 0.1715], ["Ga", 0.5, 0.8333, 0.1715], ["Ga", 0.5, 0.3333, 0.1715], ["Ga", 0.6667, 0.6667, 0.1715], ["Ga", 0.8333, 1.0, 0.1715], ["Ga", 0.6667, 0.1667, 0.1715], ["Ga", 0.8333, 0.5, 0.1715], ["Ga", 0.0, 0.8333, 0.1715], ["Ga", 1.0, 0.3333, 0.1715], ["N", 0.0, 0.5, 0.1856], ["N", 0.1667, 0.8333, 0.1856], ["N", 0.0, 0.0, 0.1856], ["N", 0.1667, 0.3333, 0.1856], ["N", 0.3333, 0.6667, 0.1856], ["N", 0.3333, 0.1667, 0.1856], ["N", 0.5, 0.5, 0.1856], ["N", 0.6667, 0.8333, 0.1856], ["N", 0.5, 0.0, 0.1856], ["N", 0.6667, 0.3333, 0.1856], ["N", 0.8333, 0.6667, 0.1856], ["N", 0.8333, 0.1667, 0.1856], ["Ga", 0.0, 0.5, 0.2286], ["Ga", 0.1667, 0.8333, 0.2286], ["Ga", 0.0, 0.0, 0.2286], ["Ga", 0.1667, 0.3333, 0.2286], ["Ga", 0.3333, 0.6667, 0.2286], ["Ga", 0.3333, 0.1667, 0.2286], ["Ga", 0.5, 0.5, 0.2286], ["Ga", 0.6667, 0.8333, 0.2286], ["Ga", 0.5, 0.0, 0.2286], ["Ga", 0.6667, 0.3333, 0.2286], ["Ga", 0.8333, 0.6667, 0.2286], ["Ga", 0.8333, 0.1667, 0.2286], ["N", 0.1667, 0.6667, 0.2427], ["N", 0.3333, 1.0, 0.2427], ["N", 0.1667, 0.1667, 0.2427], ["N", 0.3333, 0.5, 0.2427], ["N", 0.5, 0.8333, 0.2427], ["N", 0.5, 0.3333, 0.2427], ["N", 0.6667, 0.6667, 0.2427], ["N", 0.8333, 1.0, 0.2427], ["N", 0.6667, 0.1667, 0.2427], ["N", 0.8333, 0.5, 0.2427], ["N", 0.0, 0.8333, 0.2427], ["N", 1.0, 0.3333, 0.2427], ["H", 0.3333, 1.0, 0.2652], ["H", 0.1667, 0.1667, 0.2652], ["H", 0.3333, 0.5, 0.2652], ["H", 0.5, 0.8333, 0.2652], ["H", 0.6667, 0.6667, 0.2652], ["H", 0.6667, 0.1667, 0.2652], ["H", 0.8333, 0.5, 0.2652], ["H", 0.0, 0.8333, 0.2652], ["H", 1.0, 0.3333, 0.2652], ["Tm", 0.1527, 0.0205, 0.6852], ["Tm", 0.7881, 0.4613, 0.7575], ["O", 0.8773, 0.5303, 0.9052], ["O", 0.1767, 0.6579, 0.9027], ["O", 0.6068, 0.4311, 0.79], ["O", 0.4807, 0.4767, 0.6569], ["Tm", 0.7773, 0.8745, 0.812], ["O", 0.5483, 0.7382, 0.8075], ["O", 0.113, 0.3781, 0.9], ["O", 0.5044, 0.4878, 0.9642], ["La", 0.488, 0.6603, 0.8632], ["O", 0.8731, 0.1901, 0.6557], ["O", 0.9123, 0.0811, 0.7229], ["Tm", 0.8803, 0.8823, 0.7429], ["O", 0.5491, 0.1038, 0.9039], ["Tm", 0.126, 0.015, 0.9304], ["O", 0.3392, 0.0559, 0.7133], ["O", 0.9152, 0.4665, 0.7176], ["O", 0.4754, 0.891, 0.7509], ["Tm", 0.4901, 0.1239, 0.6785], ["Tm", 0.8298, 0.3228, 0.6818], ["O", 0.6142, 0.087, 0.8128], ["Tm", 0.7459, 0.5145, 0.8295], ["Tm", 0.6866, 0.0518, 0.7442], ["La", 0.2479, 0.8313, 0.8657], ["O", 0.8494, 0.4329, 0.8028], ["O", 0.4819, 0.8845, 0.8603], ["La", 0.5381, 0.606, 0.764], ["O", 0.9835, 0.9514, 0.8372], ["O", 0.1875, 0.8797, 0.9575], ["O", 0.3579, 0.1042, 0.7766], ["O", 0.8659, 0.6781, 0.9594], ["O", 0.3169, 0.6273, 0.6583], ["Tm", 0.1749, 0.0357, 0.8096], ["O", 0.011, 0.8338, 0.714], ["O", 0.079, 0.9996, 0.7658], ["O", 0.2075, 0.7088, 0.7142], ["O", 0.49, 0.9564, 0.9614], ["La", 0.6682, 0.6365, 0.9325], ["O", 0.8209, 0.0303, 0.7777], ["O", 0.9956, 0.0671, 0.8991], ["O", 0.6878, 0.8029, 0.8975], ["O", 0.6494, 0.8061, 0.9609], ["Tm", 0.7077, 0.3312, 0.9136], ["La", 0.6613, 0.6226, 0.6869], ["O", 0.4683, 0.9553, 0.6561], ["Tm", 0.9911, 0.2118, 0.9306], ["O", 0.3059, 0.1621, 0.9055], ["La", 0.2072, 0.8778, 0.7494], ["Tm", 0.0824, 0.1956, 0.756], ["O", 0.4161, 0.5578, 0.9125], ["O", 0.4011, 0.5585, 0.7126], ["O", 0.2067, 0.2275, 0.7139], ["Tm", 0.0702, 0.6075, 0.8097], ["Tm", 0.0109, 0.4731, 0.8752], ["O", 0.1848, 0.3472, 0.9564], ["Tm", 0.1127, 0.5339, 0.7444], ["La", 0.655, 0.9612, 0.9283], ["O", 0.7751, 0.7387, 0.7772], ["Tm", 0.8129, 0.0093, 0.6812], ["O", 0.6323, 0.4847, 0.7299], ["La", 0.4089, 0.2718, 0.7405], ["La", 0.4392, 0.7858, 0.6954], ["O", 0.814, 0.1596, 0.957], ["Tm", 0.3705, 0.351, 0.9329], ["Tm", 0.8505, 0.2313, 0.8009], ["O", 0.8465, 0.6517, 0.6594], ["O", 0.806, 0.0635, 0.8404], ["Tm", 0.0337, 0.6799, 0.9339], ["O", 0.3108, 0.1701, 0.9618], ["O", 0.9886, 0.0112, 0.6589], ["O", 0.6932, 0.2353, 0.7622], ["O", 0.6563, 0.8207, 0.6593], ["O", 0.069, 0.5345, 0.9595], ["O", 0.1199, 0.2007, 0.8126], ["Tm", 0.4285, 0.2826, 0.8675], ["O", 0.0876, 0.8489, 0.9015], ["O", 0.3303, 0.1644, 0.658], ["Tm", 0.4292, 0.0866, 0.9413], ["O", 0.3722, 0.4225, 0.8458], ["O", 0.6581, 0.3121, 0.6592], ["O", 0.2459, 0.6069, 0.7832], ["O", 0.3562, 0.1109, 0.8381], ["Tm", 0.2298, 0.4246, 0.8115], ["Tm", 0.0285, 0.6719, 0.6851], ["O", 0.5602, 0.4059, 0.9054], ["O", 0.1961, 0.8385, 0.8095], ["O", 0.9939, 0.0425, 0.9595], ["O", 0.6715, 0.1065, 0.6998], ["O", 0.0189, 0.3588, 0.8349], ["O", 0.7108, 0.6808, 0.8437], ["O", 0.1574, 0.8519, 0.6593], ["O", 0.6301, 0.3126, 0.8504], ["O", 0.6159, 0.2774, 0.9574], ["O", 0.3099, 0.3741, 0.7701], ["La", 0.4241, 0.8475, 0.8014], ["O", 0.9988, 0.4931, 0.6583], ["Tm", 0.0088, 0.1663, 0.8555], ["Tm", 0.6467, 0.1034, 0.86], ["Tm", 0.5335, 0.2164, 0.8037], ["O", 0.0179, 0.3385, 0.7687], ["O", 0.6829, 0.8143, 0.7195], ["O", 0.0182, 0.6364, 0.7647], ["Tm", 0.2314, 0.5392, 0.9296], ["La", 0.8921, 0.8088, 0.8756], ["La", 0.272, 0.4099, 0.6775], ["O", 0.9625, 0.6281, 0.8481], ["O", 0.2338, 0.6288, 0.8432], ["O", 0.8313, 0.2485, 0.8904]]}, "structure_after_r2scan": {"lattice_angstrom": [[9.567, 5.524, 0.0], [-9.567, 5.524, 0.0], [0.0, 0.0, 45.439]], "sites_fractional": [["Ga", 0.0022, 0.5026, 0.6179], ["Ga", 0.1684, 0.8391, 0.6194], ["Ga", 0.9944, 0.9966, 0.6187], ["Ga", 0.1634, 0.3302, 0.6068], ["Ga", 0.3306, 0.6651, 0.6191], ["Ga", 0.3349, 0.1663, 0.6174], ["Ga", 0.5005, 0.4958, 0.6169], ["Ga", 0.6625, 0.8282, 0.6184], ["Ga", 0.4964, 0.9901, 0.6162], ["Ga", 0.6665, 0.3318, 0.6179], ["Ga", 0.8373, 0.6647, 0.6192], ["Ga", 0.8355, 0.1673, 0.6163], ["N", 0.1675, 0.6705, 0.6041], ["N", 0.3337, 0.0003, 0.6028], ["N", 0.1646, 0.1624, 0.6031], ["N", 0.3332, 0.4983, 0.6028], ["N", 0.4973, 0.8251, 0.6027], ["N", 0.5008, 0.331, 0.6029], ["N", 0.6683, 0.6638, 0.6043], ["N", 0.8299, 0.9972, 0.6034], ["N", 0.6653, 0.163, 0.6037], ["N", 0.8329, 0.4971, 0.6035], ["N", 0.9991, 0.8338, 0.6039], ["N", 0.9995, 0.336, 0.6016], ["Ga", 0.1671, 0.6681, 0.5613], ["Ga", 0.3329, 0.9992, 0.5605], ["Ga", 0.1664, 0.1628, 0.5595], ["Ga", 0.3363, 0.5031, 0.5595], ["Ga", 0.5, 0.8323, 0.5604], ["Ga", 0.5006, 0.3329, 0.5604], ["Ga", 0.6682, 0.6671, 0.5612], ["Ga", 0.8326, 0.9989, 0.5607], ["Ga", 0.6658, 0.1662, 0.5607], ["Ga", 0.8329, 0.5, 0.5609], ["Ga", 0.9998, 0.8327, 0.5612], ["Ga", 0.9973, 0.3342, 0.5588], ["N", 0.0, 0.5, 0.5462], ["N", 0.1667, 0.8333, 0.5462], ["N", 0.0, 0.0, 0.5462], ["N", 0.1667, 0.3333, 0.5462], ["N", 0.3333, 0.6667, 0.5462], ["N", 0.3333, 0.1667, 0.5462], ["N", 0.5, 0.5, 0.5462], ["N", 0.6667, 0.8333, 0.5462], ["N", 0.5, 0.0, 0.5462], ["N", 0.6667, 0.3333, 0.5462], ["N", 0.8333, 0.6667, 0.5462], ["N", 0.8333, 0.1667, 0.5462], ["Ga", 0.0, 0.5, 0.5032], ["Ga", 0.1667, 0.8333, 0.5032], ["Ga", 0.0, 0.0, 0.5032], ["Ga", 0.1667, 0.3333, 0.5032], ["Ga", 0.3333, 0.6667, 0.5032], ["Ga", 0.3333, 0.1667, 0.5032], ["Ga", 0.5, 0.5, 0.5032], ["Ga", 0.6667, 0.8333, 0.5032], ["Ga", 0.5, 0.0, 0.5032], ["Ga", 0.6667, 0.3333, 0.5032], ["Ga", 0.8333, 0.6667, 0.5032], ["Ga", 0.8333, 0.1667, 0.5032], ["N", 0.1667, 0.6667, 0.4891], ["N", 0.3333, 1.0, 0.4891], ["N", 0.1667, 0.1667, 0.4891], ["N", 0.3333, 0.5, 0.4891], ["N", 0.5, 0.8333, 0.4891], ["N", 0.5, 0.3333, 0.4891], ["N", 0.6667, 0.6667, 0.4891], ["N", 0.8333, 1.0, 0.4891], ["N", 0.6667, 0.1667, 0.4891], ["N", 0.8333, 0.5, 0.4891], ["N", 0.0, 0.8333, 0.4891], ["N", 1.0, 0.3333, 0.4891], ["Ga", 0.1667, 0.6667, 0.446], ["Ga", 0.3333, 1.0, 0.446], ["Ga", 0.1667, 0.1667, 0.446], ["Ga", 0.3333, 0.5, 0.446], ["Ga", 0.5, 0.8333, 0.446], ["Ga", 0.5, 0.3333, 0.446], ["Ga", 0.6667, 0.6667, 0.446], ["Ga", 0.8333, 1.0, 0.446], ["Ga", 0.6667, 0.1667, 0.446], ["Ga", 0.8333, 0.5, 0.446], ["Ga", 0.0, 0.8333, 0.446], ["Ga", 1.0, 0.3333, 0.446], ["N", 0.0, 0.5, 0.4319], ["N", 0.1667, 0.8333, 0.4319], ["N", 0.0, 0.0, 0.4319], ["N", 0.1667, 0.3333, 0.4319], ["N", 0.3333, 0.6667, 0.4319], ["N", 0.3333, 0.1667, 0.4319], ["N", 0.5, 0.5, 0.4319], ["N", 0.6667, 0.8333, 0.4319], ["N", 0.5, 0.0, 0.4319], ["N", 0.6667, 0.3333, 0.4319], ["N", 0.8333, 0.6667, 0.4319], ["N", 0.8333, 0.1667, 0.4319], ["Ga", 0.0, 0.5, 0.3888], ["Ga", 0.1667, 0.8333, 0.3888], ["Ga", 0.0, 0.0, 0.3888], ["Ga", 0.1667, 0.3333, 0.3888], ["Ga", 0.3333, 0.6667, 0.3888], ["Ga", 0.3333, 0.1667, 0.3888], ["Ga", 0.5, 0.5, 0.3888], ["Ga", 0.6667, 0.8333, 0.3888], ["Ga", 0.5, 0.0, 0.3888], ["Ga", 0.6667, 0.3333, 0.3888], ["Ga", 0.8333, 0.6667, 0.3888], ["Ga", 0.8333, 0.1667, 0.3888], ["N", 0.1667, 0.6667, 0.3748], ["N", 0.3333, 1.0, 0.3748], ["N", 0.1667, 0.1667, 0.3748], ["N", 0.3333, 0.5, 0.3748], ["N", 0.5, 0.8333, 0.3748], ["N", 0.5, 0.3333, 0.3748], ["N", 0.6667, 0.6667, 0.3748], ["N", 0.8333, 1.0, 0.3748], ["N", 0.6667, 0.1667, 0.3748], ["N", 0.8333, 0.5, 0.3748], ["N", 0.0, 0.8333, 0.3748], ["N", 1.0, 0.3333, 0.3748], ["H", 0.3333, 1.0, 0.3523], ["H", 0.1667, 0.1667, 0.3523], ["H", 0.3333, 0.5, 0.3523], ["H", 0.5, 0.8333, 0.3523], ["H", 0.6667, 0.6667, 0.3523], ["H", 0.6667, 0.1667, 0.3523], ["H", 0.8333, 0.5, 0.3523], ["H", 0.0, 0.8333, 0.3523], ["H", 1.0, 0.3333, 0.3523], ["Ga", 0.0056, 0.5022, 0.998], ["Ga", 0.1718, 0.8478, 0.9984], ["Ga", 0.9966, 0.0078, 0.9991], ["Ga", 0.1664, 0.3331, 0.9979], ["Ga", 0.3326, 0.6695, 0.0085], ["Ga", 0.3304, 0.1722, 0.0023], ["Ga", 0.5046, 0.5014, 0.0035], ["Ga", 0.6677, 0.8306, 0.0004], ["Ga", 0.5015, 0.9952, 0.001], ["Ga", 0.6579, 0.3255, 0.9982], ["Ga", 0.8405, 0.6706, 0.9998], ["Ga", 0.8275, 0.1646, 0.9976], ["N", 0.1668, 0.6753, 0.0141], ["N", 0.3384, 0.0059, 0.0143], ["N", 0.1639, 0.171, 0.0151], ["N", 0.3316, 0.5003, 0.0142], ["N", 0.5023, 0.8315, 0.0159], ["N", 0.5003, 0.3328, 0.0159], ["N", 0.6732, 0.6684, 0.0152], ["N", 0.8289, 0.0013, 0.0141], ["N", 0.6652, 0.1646, 0.0141], ["N", 0.8331, 0.4958, 0.0118], ["N", 0.0037, 0.842, 0.0137], ["N", 0.9994, 0.3327, 0.0122], ["Ga", 0.164, 0.668, 0.0576], ["Ga", 0.3339, 0.0006, 0.057], ["Ga", 0.1656, 0.167, 0.0573], ["Ga", 0.3323, 0.4975, 0.0579], ["Ga", 0.5025, 0.8352, 0.0586], ["Ga", 0.5007, 0.3323, 0.0578], ["Ga", 0.6687, 0.6678, 0.0575], ["Ga", 0.8333, 0.001, 0.0567], ["Ga", 0.6673, 0.1671, 0.0567], ["Ga", 0.8325, 0.4987, 0.0557], ["Ga", 0.0005, 0.8352, 0.0565], ["Ga", 0.9994, 0.3324, 0.0558], ["N", 0.0, 0.5, 0.0712], ["N", 0.1667, 0.8333, 0.0712], ["N", 0.0, 0.0, 0.0712], ["N", 0.1667, 0.3333, 0.0712], ["N", 0.3333, 0.6667, 0.0712], ["N", 0.3333, 0.1667, 0.0712], ["N", 0.5, 0.5, 0.0712], ["N", 0.6667, 0.8333, 0.0712], ["N", 0.5, 0.0, 0.0712], ["N", 0.6667, 0.3333, 0.0712], ["N", 0.8333, 0.6667, 0.0712], ["N", 0.8333, 0.1667, 0.0712], ["Ga", 0.0, 0.5, 0.1143], ["Ga", 0.1667, 0.8333, 0.1143], ["Ga", 0.0, 0.0, 0.1143], ["Ga", 0.1667, 0.3333, 0.1143], ["Ga", 0.3333, 0.6667, 0.1143], ["Ga", 0.3333, 0.1667, 0.1143], ["Ga", 0.5, 0.5, 0.1143], ["Ga", 0.6667, 0.8333, 0.1143], ["Ga", 0.5, 0.0, 0.1143], ["Ga", 0.6667, 0.3333, 0.1143], ["Ga", 0.8333, 0.6667, 0.1143], ["Ga", 0.8333, 0.1667, 0.1143], ["N", 0.1667, 0.6667, 0.1284], ["N", 0.3333, 1.0, 0.1284], ["N", 0.1667, 0.1667, 0.1284], ["N", 0.3333, 0.5, 0.1284], ["N", 0.5, 0.8333, 0.1284], ["N", 0.5, 0.3333, 0.1284], ["N", 0.6667, 0.6667, 0.1284], ["N", 0.8333, 1.0, 0.1284], ["N", 0.6667, 0.1667, 0.1284], ["N", 0.8333, 0.5, 0.1284], ["N", 0.0, 0.8333, 0.1284], ["N", 1.0, 0.3333, 0.1284], ["Ga", 0.1667, 0.6667, 0.1715], ["Ga", 0.3333, 1.0, 0.1715], ["Ga", 0.1667, 0.1667, 0.1715], ["Ga", 0.3333, 0.5, 0.1715], ["Ga", 0.5, 0.8333, 0.1715], ["Ga", 0.5, 0.3333, 0.1715], ["Ga", 0.6667, 0.6667, 0.1715], ["Ga", 0.8333, 1.0, 0.1715], ["Ga", 0.6667, 0.1667, 0.1715], ["Ga", 0.8333, 0.5, 0.1715], ["Ga", 0.0, 0.8333, 0.1715], ["Ga", 1.0, 0.3333, 0.1715], ["N", 0.0, 0.5, 0.1856], ["N", 0.1667, 0.8333, 0.1856], ["N", 0.0, 0.0, 0.1856], ["N", 0.1667, 0.3333, 0.1856], ["N", 0.3333, 0.6667, 0.1856], ["N", 0.3333, 0.1667, 0.1856], ["N", 0.5, 0.5, 0.1856], ["N", 0.6667, 0.8333, 0.1856], ["N", 0.5, 0.0, 0.1856], ["N", 0.6667, 0.3333, 0.1856], ["N", 0.8333, 0.6667, 0.1856], ["N", 0.8333, 0.1667, 0.1856], ["Ga", 0.0, 0.5, 0.2286], ["Ga", 0.1667, 0.8333, 0.2286], ["Ga", 0.0, 0.0, 0.2286], ["Ga", 0.1667, 0.3333, 0.2286], ["Ga", 0.3333, 0.6667, 0.2286], ["Ga", 0.3333, 0.1667, 0.2286], ["Ga", 0.5, 0.5, 0.2286], ["Ga", 0.6667, 0.8333, 0.2286], ["Ga", 0.5, 0.0, 0.2286], ["Ga", 0.6667, 0.3333, 0.2286], ["Ga", 0.8333, 0.6667, 0.2286], ["Ga", 0.8333, 0.1667, 0.2286], ["N", 0.1667, 0.6667, 0.2427], ["N", 0.3333, 1.0, 0.2427], ["N", 0.1667, 0.1667, 0.2427], ["N", 0.3333, 0.5, 0.2427], ["N", 0.5, 0.8333, 0.2427], ["N", 0.5, 0.3333, 0.2427], ["N", 0.6667, 0.6667, 0.2427], ["N", 0.8333, 1.0, 0.2427], ["N", 0.6667, 0.1667, 0.2427], ["N", 0.8333, 0.5, 0.2427], ["N", 0.0, 0.8333, 0.2427], ["N", 1.0, 0.3333, 0.2427], ["H", 0.3333, 1.0, 0.2652], ["H", 0.1667, 0.1667, 0.2652], ["H", 0.3333, 0.5, 0.2652], ["H", 0.5, 0.8333, 0.2652], ["H", 0.6667, 0.6667, 0.2652], ["H", 0.6667, 0.1667, 0.2652], ["H", 0.8333, 0.5, 0.2652], ["H", 0.0, 0.8333, 0.2652], ["H", 1.0, 0.3333, 0.2652], ["Tm", 0.1558, 0.029, 0.6862], ["Tm", 0.7978, 0.4709, 0.7575], ["O", 0.8733, 0.5332, 0.9059], ["O", 0.1716, 0.6555, 0.902], ["O", 0.6145, 0.4413, 0.7902], ["O", 0.4826, 0.4793, 0.6569], ["Tm", 0.7869, 0.8865, 0.8126], ["O", 0.5581, 0.7489, 0.8086], ["O", 0.1147, 0.3777, 0.8991], ["O", 0.509, 0.4885, 0.9645], ["La", 0.4925, 0.6673, 0.8632], ["O", 0.8754, 0.1941, 0.6555], ["O", 0.924, 0.0886, 0.7225], ["Tm", 0.887, 0.8891, 0.743], ["O", 0.5472, 0.1149, 0.9042], ["Tm", 0.1244, 0.0209, 0.931], ["O", 0.3435, 0.0605, 0.7132], ["O", 0.9234, 0.4743, 0.7172], ["O", 0.4825, 0.8966, 0.7509], ["Tm", 0.4917, 0.1252, 0.6782], ["Tm", 0.8323, 0.3269, 0.682], ["O", 0.6227, 0.0916, 0.8134], ["Tm", 0.7534, 0.5232, 0.8299], ["Tm", 0.6919, 0.0622, 0.7451], ["La", 0.2554, 0.8386, 0.8656], ["O", 0.8536, 0.4374, 0.803], ["O", 0.4957, 0.8938, 0.8658], ["La", 0.5448, 0.6112, 0.7654], ["O", 0.9926, 0.9617, 0.838], ["O", 0.1858, 0.8832, 0.9581], ["O", 0.3647, 0.1101, 0.7774], ["O", 0.8672, 0.6832, 0.9598], ["O", 0.3194, 0.6317, 0.6584], ["Tm", 0.1832, 0.0419, 0.8101], ["O", 0.0171, 0.8389, 0.714], ["O", 0.086, 0.0058, 0.7662], ["O", 0.2141, 0.7165, 0.7139], ["O", 0.4817, 0.9512, 0.9613], ["La", 0.669, 0.6382, 0.9322], ["O", 0.8303, 0.0415, 0.7778], ["O", 0.9936, 0.0692, 0.8998], ["O", 0.6906, 0.8071, 0.8982], ["O", 0.6512, 0.8109, 0.9608], ["Tm", 0.7084, 0.3318, 0.9166], ["La", 0.6623, 0.6285, 0.6873], ["O", 0.4707, 0.9569, 0.6557], ["Tm", 0.9843, 0.2146, 0.9303], ["O", 0.3029, 0.1662, 0.9057], ["La", 0.2124, 0.8831, 0.7498], ["Tm", 0.0904, 0.203, 0.757], ["O", 0.4199, 0.5658, 0.9138], ["O", 0.4075, 0.5666, 0.7131], ["O", 0.2152, 0.2326, 0.7138], ["Tm", 0.0782, 0.6101, 0.8099], ["Tm", 0.0032, 0.4735, 0.8764], ["O", 0.1824, 0.3503, 0.9565], ["Tm", 0.1242, 0.5397, 0.744], ["La", 0.6459, 0.957, 0.927], ["O", 0.7822, 0.7488, 0.7779], ["Tm", 0.8148, 0.0123, 0.6818], ["O", 0.6391, 0.4918, 0.7298], ["La", 0.4183, 0.2772, 0.7408], ["La", 0.4454, 0.7927, 0.6962], ["O", 0.8058, 0.1615, 0.957], ["Tm", 0.3707, 0.3551, 0.9329], ["Tm", 0.8632, 0.2401, 0.8022], ["O", 0.8474, 0.6546, 0.6594], ["O", 0.8209, 0.0804, 0.8413], ["Tm", 0.0345, 0.6847, 0.9338], ["O", 0.308, 0.1735, 0.9623], ["O", 0.9916, 0.0163, 0.6588], ["O", 0.6912, 0.2437, 0.762], ["O", 0.6593, 0.8247, 0.6588], ["O", 0.0662, 0.5352, 0.9594], ["O", 0.1233, 0.2085, 0.8121], ["Tm", 0.4347, 0.2828, 0.8682], ["O", 0.0937, 0.8557, 0.9018], ["O", 0.3324, 0.1659, 0.6577], ["Tm", 0.4229, 0.0856, 0.9417], ["O", 0.3759, 0.423, 0.8469], ["O", 0.6602, 0.3142, 0.6587], ["O", 0.2575, 0.6123, 0.7823], ["O", 0.3633, 0.1087, 0.8392], ["Tm", 0.2411, 0.4329, 0.8118], ["Tm", 0.0327, 0.6772, 0.6854], ["O", 0.561, 0.4065, 0.9068], ["O", 0.1989, 0.8426, 0.8097], ["O", 0.9931, 0.0506, 0.9603], ["O", 0.6756, 0.1098, 0.6998], ["O", 0.0315, 0.3749, 0.8354], ["O", 0.7186, 0.69, 0.8443], ["O", 0.1589, 0.8575, 0.6591], ["O", 0.6378, 0.319, 0.8503], ["O", 0.6081, 0.2728, 0.9594], ["O", 0.3169, 0.38, 0.7701], ["La", 0.429, 0.8519, 0.8015], ["O", 0.0001, 0.497, 0.658], ["Tm", 0.0239, 0.1794, 0.8566], ["Tm", 0.653, 0.1117, 0.8608], ["Tm", 0.5457, 0.2246, 0.8033], ["O", 0.023, 0.3458, 0.7688], ["O", 0.6911, 0.8247, 0.7185], ["O", 0.0277, 0.6394, 0.7649], ["Tm", 0.2298, 0.5397, 0.9289], ["La", 0.8975, 0.8199, 0.8763], ["La", 0.2754, 0.4165, 0.6787], ["O", 0.9721, 0.631, 0.8486], ["O", 0.2619, 0.6492, 0.8413], ["O", 0.8335, 0.2522, 0.8929]]}, "definitions": "The barrier for holes is the channel's valence edge less the insulator's, and that for electrons is the insulator's conduction edge less the channel's. By our own rule, the glass's valence edge passes over one filled level for every 20 anions, which in oxides usually puts it 0.2 to 0.7 eV under the highest, and with nitrogen can put it further. Its conduction edge passes over up to as many empty levels that are spread over fewer than ten atoms.", "run_times": ["r²SCAN and HSE06 on the channel's crystal in our DFT code (4 atoms): 11 s on 16 vCPUs (Intel Xeon).", "melt, quench and vibrations of the glass with PET-MAD, 6 runs (100 atoms): 1,461 to 2,116 s each on 4 vCPUs (AMD EPYC).", "r²SCAN relaxation of the glass in our DFT code, 6 runs (100 atoms): 151 to 669 s each on 16 vCPUs (AMD EPYC, Intel Xeon).", "levels of the glass in our DFT code, once with HSE06 and twice with dielectric-dependent PBE0, 6 runs (100 atoms): 406 to 1,435 s each on 16 vCPUs (Intel Xeon).", "melt and quench of the insulator on the channel with PET-MAD, 10 runs (277 atoms): 900 to 4,886 s each on 16 vCPUs (AMD EPYC).", "r²SCAN relaxation of the stack in our DFT code, 10 runs (367 atoms): 491 to 1,973 s each on 16 vCPUs (AMD EPYC, Intel Xeon)."]}